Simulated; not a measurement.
{"property": "core-level binding energies and their shifts (XPS)", "surface": "amorphous Al₂O₃ with 7.2 OH per nm²", "species": "AlMe2Cl (chlorodimethylaluminium), adsorbed whole. Its Al is bonded to 1 O of the surface. It accepts 2 hydrogen bonds. Within the slab 1 O–H bond opened and 1 O–H bond formed.", "structure_from": "r²SCAN+rVV10 in our DFT code relaxed it, after a search with a learned potential. It's the lowest structure found in which the adsorbate stays whole, and its reactions, which may lead lower, weren't searched for. In that functional it lies at -2.25 eV from the clean slab and the free adsorbate.", "series": ["Core levels after adsorption of the methylaluminium chlorides on amorphous Al₂O₃ with 7.2 OH per nm², changing the number of Cl", "Core levels after adsorption of compounds of Al on amorphous Al₂O₃ with 7.2 OH per nm², changing the ligands", "Core levels after adsorption of AlMe2Cl on hydroxylated amorphous oxides, changing the oxide", "Core levels after adsorption of AlMe2Cl on hydroxylated Al₂O₃, changing its form and face", "Core levels after adsorption of AlMe2Cl on amorphous Al₂O₃, changing how the surface is ended"], "slab": "The slab was cut from a glass that the learned potential PET-MAD-S 1.6 quenched from the melt, and that r²SCAN+rVV10 relaxed to zero stress. Its lower part is held, and carries three split water molecules. That potential placed the water, and annealed the slab, and r²SCAN+rVV10 then chose among several forms. Here its cell has 37 Al, 61 O, 20 H, 2 C and Cl in all, on 1.11 nm², which makes 0.90 of the added species per nm². This is one patch of 1.1 nm² of one glass, whose sites differ from each other and from other patches'. The clean face is metastable, as a rearranged form of a slab of 111 atoms lies about 1.0 eV lower in r²SCAN+rVV10.", "definition": "A binding energy is the energy that takes one electron out of that atom's core shell, with the other electrons relaxed and the nuclei held, as in the main line of an X-ray photoelectron spectrum (XPS). It counts from the clean face's vacuum level, with the substrate's own lines held where they are on the clean face, as spectra are aligned in practice. A measured spectrum counts from the sample's Fermi level, and so lies several eV lower, so it's the distances between the lines here, the substrate's included, that compare with one. A shift is this line less the other, so that a positive one is a higher binding energy. Its initial-state part is the change in the depth of the shell's Kohn–Sham level without a hole, and its final-state part is the rest, which is negative where the hole is better screened. Satellites, multiplets and vibrations are left out.", "method": "Plane-wave PAW DFT in VASP 6.6.1, in r²SCAN, HSE06 and PBEsol, all on that one structure, with a cutoff of 450 eV, real-space projectors, Gaussian smearing of 0.05 eV, the Γ point, and the Coulomb kernel cut off across the vacuum. The PAW files are Al_GW, O, H, C and Cl_GW. Each energy is the difference of two self-consistent total energies, with and without the hole (ΔSCF). The hole is spherical and has no spin, and the rest of the core is frozen. The runs have no spin. The electron leaves the slab. Our own classical correction turns the thin slab, with a hole in every cell, into a thick solid with one hole. It treats the hole as a charge in a layered dielectric (after Komsa and Pasquarello, Phys. Rev. Lett. 110, 095505, 2013), whose permittivity is the slab's own answer to a field in r²SCAN. With a hole the bands' fillings are held, with few or no empty bands, so VASP's warnings of too few bands and of their order are expected. The energy is minimised until a step gains under 3 meV, or for at most 16 steps (twice, if those still gain over 30), in PBEsol from the ground state's orbitals, and then in each other functional from the last one's. That aims at the state which grows out of the ground state, though where the hole pulls an empty level down, electrons can drift into it. Charges are Bader's, from critic2, and count the hole's own. They're only a rough guide to a shift, since a hole makes its atom's basin swell, and the border between two atoms of one element moves easily. So a species' gain of Bader electrons overstates what the hole draws from the slab, most of all where its atom is bonded to the surface. A bond here is a distance within about 0.4 Å of the sum of two covalent radii.", "scale": "The calculation gives only differences, so each functional is made to match one measured line of each element, which no shift depends on: Al 2p3/2 at 72.7 eV from the Fermi level in aluminium (as given by Preobrajenski et al., 2021), with HSE06 made to match r²SCAN on AlCl3 gas instead; Cl 2p3/2 at 207.39 eV in HCl gas (as given by Beach, 1985); C 1s at 290.84 eV in CH4 gas (as given by Wang and Chong, 2025); O 1s at 539.9 eV in H2O gas (as given by Ozaki et al., 2016). ", "known_errors": "Our lab check was on OH, water and small molecules on oxides, half of them on TiO₂. r²SCAN missed 14 measured shifts between two lines of one element in one sample by 0.30 eV on average, or 11% of their mean size (HSE06 by 0.31 eV and PBEsol by 0.29 eV), and by 1.1 at most, and had the right sign in 14 of the 14 of 0.2 eV or more. It missed 4 distances between lines of unlike elements by 0.34 eV on average, or 0.16% (HSE06 by 0.26 eV and PBEsol by 0.53 eV), and by 0.5 at most. That met our own marks. It had no case like this one, with such a species on this sort of substrate, so these values' errors may be larger. The scale of Al is set in a metallic crystal, and carries over to other materials less well. On such scales r²SCAN's binding energies of gases were off from measurements by -0.1 to +0.1 eV for Sn, -1.2 to -0.3 eV for Ti, -1.1 to -0.3 eV for Cr, +0.3 to +0.4 eV for Fe and +0.2 to +0.9 eV for Co (at most 0.3%), and no other element was tested. A distance between such a line and another element's has that error too, and shifts between like compounds should be surer. On the molecules by which we chose the PAW files, r²SCAN's shifts differed on average from those of all-electron PySCF, whose whole core relaxes, by 0.15 eV for Al (6%; 6 molecules; 0.09 eV in the final-state part alone), 0.09 eV for Cl (3%; 7 molecules; 0.03 eV in the final-state part alone), 0.05 eV for C (1%; 10 molecules; 0.03 eV in the final-state part alone) and 0.03 eV for O (2%; 8 molecules; 0.05 eV in the final-state part alone). In tests on a few insulators and semiconductors, a line moved by 0.03 eV on average and 0.16 at most with the holes twice as far apart, at the same coverage (21 holes, in PBEsol); by 0.03 eV on average and 0.10 at most with a thicker slab (9 holes, in PBEsol); by 0.01 eV on average and 0.08 at most with a finer k-mesh (15 holes, in PBEsol); by 0.03 eV on average and 0.13 at most with a cutoff of 600 eV and exact projectors (9 holes, in r²SCAN). Between our thin slabs of one compound, the distance of the substrate's own lines from each other varies by up to about 0.4 eV (0.7 in SrTiO₃). No shift of a surface species from a free molecule was checked against measurements, and such a one also has the error of the face's vacuum level. The lines are for this coverage, and include the field of the species in the other cells. In three PBEsol tests outside metals, a quarter of the coverage moved a line by 0.14 to 0.37 eV, or 14 to 27% of the species' change to the vacuum level. A line also depends on its structure: bonds 0.02 Å shorter moved one molecule's Hf 4f by 0.22 eV.", "substrate": {"about": "Its own lines are of a hole on one atom near the clean slab's middle, which is only 5 Å under its outermost atoms, moved by their initial-state shifts to the mean of that element's atoms there.", "binding_energy_eV": {"Al 2p3/2": {"r²SCAN": 79.2, "HSE06": 79.16, "PBEsol": 78.93}, "O 1s": {"r²SCAN": 536.03, "HSE06": 535.99, "PBEsol": 536.04}}, "standard_deviation_of_those_atoms'_levels_in_r²SCAN_eV": {"Al": 0.38, "O": 0.44}, "electronic_permittivity_in_the_slab's_middle_in_r²SCAN": 2.8, "change_of_the_vacuum_level_from_the_clean_face's_in_r²SCAN_eV": 0.26}, "lines": [{"line": "Al 2p3/2", "atom": "Al1", "which_is": "Al in AlMe2Cl, bonded to 2 C and Cl, and to O of the surface", "atoms_like_it_with_itself": 1, "bond_lengths_ang": {"C": [1.95, 1.96], "Cl": [2.24], "surface O": [1.84]}, "height_over_the_clean_face's_outermost_heavy_atom_ang": 1.0, "binding_energy_eV": {"r²SCAN": 78.47, "HSE06": 78.41, "PBEsol": 78.32}, "shifts": [{"from": "the substrate's own line", "eV": {"r²SCAN": -0.73, "HSE06": -0.74, "PBEsol": -0.62}, "initial-state_part_in_r²SCAN_eV": -0.86, "final-state_part_in_r²SCAN_eV": 0.13}, {"from": "free AlMe2Cl's Al bonded to 2 C and Cl", "eV": {"r²SCAN": -1.99, "HSE06": -2.02, "PBEsol": -2.05}, "initial-state_part_in_r²SCAN_eV": -1.05, "final-state_part_in_r²SCAN_eV": -0.94}], "in_r²SCAN": {"bader_charge_without_and_with_the_hole_e": [2.35, 2.49], "species'_gain_of_bader_electrons_with_the_hole": 0.16, "correction_for_the_hole's_images_already_included_eV": 3.16}}, {"line": "Cl 2p3/2", "atom": "Cl2", "which_is": "Cl in AlMe2Cl, bonded to Al", "atoms_like_it_with_itself": 1, "bond_lengths_ang": {"Al": [2.24]}, "hydrogen_bonds": ["accepted from O, 2.15 Å from the H", "accepted from O, 2.60 Å from the H"], "height_over_the_clean_face's_outermost_heavy_atom_ang": -0.4, "binding_energy_eV": {"r²SCAN": 203.98, "HSE06": 203.93, "PBEsol": 203.95}, "shifts": [{"from": "free AlMe2Cl's Cl bonded to Al", "eV": {"r²SCAN": -1.37, "HSE06": -1.39, "PBEsol": -1.42}, "initial-state_part_in_r²SCAN_eV": -0.24, "final-state_part_in_r²SCAN_eV": -1.13}], "in_r²SCAN": {"bader_charge_without_and_with_the_hole_e": [-0.82, -0.02], "species'_gain_of_bader_electrons_with_the_hole": 0.11, "correction_for_the_hole's_images_already_included_eV": 3.0}}, {"line": "C 1s", "atom": "C3", "which_is": "C in AlMe2Cl, bonded to 3 H and Al", "atoms_like_it_with_itself": 2, "bond_lengths_ang": {"H": [1.09, 1.09, 1.1], "Al": [1.95]}, "height_over_the_clean_face's_outermost_heavy_atom_ang": 2.4, "binding_energy_eV": {"r²SCAN": 288.45, "HSE06": 288.5, "PBEsol": 288.52}, "shifts": [{"from": "free AlMe2Cl's C bonded to 3 H and Al", "eV": {"r²SCAN": -1.45, "HSE06": -1.45, "PBEsol": -1.48}, "initial-state_part_in_r²SCAN_eV": -0.82, "final-state_part_in_r²SCAN_eV": -0.63}], "in_r²SCAN": {"bader_charge_without_and_with_the_hole_e": [-0.65, -1.35], "species'_gain_of_bader_electrons_with_the_hole": 0.07, "range_of_the_like_atoms'_initial-state_shifts_from_this_one_eV": [0.0, 0.21], "correction_for_the_hole's_images_already_included_eV": 3.34}}, {"line": "O 1s", "atom": "O4", "which_is": "surface O bonded to H and Al, and to Al of the species", "atoms_like_it_with_itself": 1, "bond_lengths_ang": {"H": [0.96], "Al": [1.83], "species Al": [1.84]}, "height_over_the_clean_face's_outermost_heavy_atom_ang": -0.1, "binding_energy_eV": {"r²SCAN": 538.12, "HSE06": 538.08, "PBEsol": 538.02}, "shifts": [{"from": "the substrate's own line", "eV": {"r²SCAN": 2.09, "HSE06": 2.08, "PBEsol": 1.98}, "initial-state_part_in_r²SCAN_eV": 1.19, "final-state_part_in_r²SCAN_eV": 0.9}], "in_r²SCAN": {"bader_charge_without_and_with_the_hole_e": [-1.53, null], "correction_for_the_hole's_images_already_included_eV": 3.01}}, {"line": "O 1s", "atom": "O5", "which_is": "surface O bonded to H and 2 Al", "atoms_like_it_with_itself": 1, "bond_lengths_ang": {"H": [0.98], "Al": [1.78, 1.81]}, "hydrogen_bonds": ["donated to Cl, 2.15 Å from the H"], "height_over_the_clean_face's_outermost_heavy_atom_ang": -2.4, "binding_energy_eV": {"r²SCAN": 538.35, "HSE06": 538.33, "PBEsol": 538.22}, "shifts": [{"from": "the substrate's own line", "eV": {"r²SCAN": 2.32, "HSE06": 2.34, "PBEsol": 2.18}, "initial-state_part_in_r²SCAN_eV": 1.68, "final-state_part_in_r²SCAN_eV": 0.64}], "in_r²SCAN": {"bader_charge_without_and_with_the_hole_e": [-1.54, -0.91], "correction_for_the_hole's_images_already_included_eV": 2.75}}, {"line": "O 1s", "atom": "O6", "which_is": "surface O bonded to 3 Al", "atoms_like_it_with_itself": 1, "bond_lengths_ang": {"Al": [1.75, 1.77, 1.88]}, "height_over_the_clean_face's_outermost_heavy_atom_ang": -3.0, "binding_energy_eV": {"r²SCAN": 535.59, "HSE06": 535.55, "PBEsol": 535.64}, "shifts": [{"from": "the substrate's own line", "eV": {"r²SCAN": -0.44, "HSE06": -0.44, "PBEsol": -0.41}, "initial-state_part_in_r²SCAN_eV": -0.63, "final-state_part_in_r²SCAN_eV": 0.19}], "in_r²SCAN": {"bader_charge_without_and_with_the_hole_e": [-1.66, -0.93], "correction_for_the_hole's_images_already_included_eV": 2.71}}], "agreement_of_the_functionals": {"shifts_whose_sign_they_agree_on": 7, "shifts_whose_sign_they_disagree_on": 0, "their_mean_span": "0.08 eV, or 5% of the shifts' mean size"}, "clean_face's_top_atoms'_binding_energies_in_r²SCAN_eV": ["O bonded to H and 2 Al, 1.3 Å deep: 537.32", "O bonded to H and 2 Al, 2.4 Å deep: 537.54", "Al bonded to 5 O, 1.4 Å deep: 79.40", "Al bonded to 5 O, 3.2 Å deep: 79.84", "O bonded to H and Al, 0.0 Å deep: 536.31", "O bonded to H and Al, 0.5 Å deep: 537.19", "O bonded to H and 3 Al, 2.9 Å deep: 537.35", "Al bonded to 6 O, 2.8 Å deep: 79.67", "O bonded to 3 Al, 2.8 Å deep: 535.97", "O bonded to 3 Al, 2.8 Å deep: 536.76", "Al bonded to 4 O, 3.0 Å deep: 79.31", "O bonded to 2 Al, 2.5 Å deep: 535.84"], "structure": {"about": "In Å, with z along the outward normal. The atoms with lines are numbered, and the rest of the species and the slab's nearest atoms follow.", "cell_ang": [[10.363, 0.0, 0.0], [-0.074, 10.699, 0.0], [0.0, 0.0, 25.0]], "atoms": ["Al1 0.00 0.00 0.00", "Cl2 1.75 -0.20 -1.38", "C3 0.43 1.31 1.39", "O4 -1.23 0.85 -1.08", "O5 1.93 1.96 -3.42", "O6 -0.80 1.00 -3.96", "H 1.27 0.97 2.01", "H -0.41 1.49 2.07", "H 0.73 2.28 0.98", "C -0.59 -1.82 0.39", "H -0.47 -2.45 -0.50", "H -1.63 -1.87 0.74", "H 0.03 -2.28 1.16", "H -1.28 1.80 -0.87", "H 1.53 1.55 -2.63", "Al -1.54 2.51 -4.46", "Al -0.50 -0.64 -4.57", "Al 1.36 3.56 -3.98", "Al 2.61 0.68 -4.49", "Al -2.11 0.63 -2.67", "H -2.30 -3.04 -0.73", "O -1.79 -1.09 -3.27", "O -2.64 2.32 -2.92", "H 0.06 -4.23 -2.19", "H 2.87 -2.25 -2.50", "O 3.59 1.71 -5.52", "O -0.33 3.66 -3.70", "O -2.89 -3.22 -1.47", "O -1.54 -0.58 -6.08", "O 1.39 -0.39 -5.01", "O 2.60 4.73 -3.41", "O -3.66 -0.28 -2.06", "O -1.19 2.70 -6.34", "O 1.58 3.77 -5.71", "O 4.18 0.05 -3.81", "O -3.66 1.23 -5.10", "O 2.19 -3.92 -1.62"]}, "run_times": ["the ground state of a slab in VASP, in PBEsol and then r²SCAN and then HSE06, with its answer to a field (121 atoms): 699 s on 16 vCPUs (Intel Xeon).", "a core hole of a slab in VASP, in PBEsol and then r²SCAN and then HSE06, 6 runs (121 atoms): 396 to 743 s each on 16 vCPUs (AMD EPYC, Intel Xeon)."]}